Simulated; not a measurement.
{"subject": "A step of wet etching: the Si–C bond of Si(OSiH₃)(OH)₂–CH₃, attacked in water by HF₂⁻, with 3 further water molecules", "context": "The cluster is a free molecule that stands for one site of a low-k organosilicate, with no lattice to hold it. The etchant is met in buffered and dilute HF. Clusters and etchants are crossed systematically, so this needn't be a workable etch, and one step's rate isn't a film's etch rate.", "cluster_smiles": "O[Si:1](O)(O[SiH3])[CH3:2]", "etchant_smiles": "[F-:3].F", "numbered_atoms": "1 is the centre, 2 leaves it, and 3 or an atom like it attacks. Protons on N, O, S and halogens are free to move, so the names are of the starting forms.", "total_charge": -1, "method": {"search": "A learned potential (OrbMol-v2), with a correction for the solvent that we fitted to DFT, searched at random for the complexes, intermediates and saddles, with protons passing directly or by way of the other molecules. It kept only paths on which the named etchant breaks the named bond, though a water may bind the centre too, and which leave the cluster's other bonds whole. So an attack by another of the molecules, on another bond or on a capping group may be faster. Most of that search ran on a quicker network that we taught to copy the potential, which then refined the lowest. All structures are closed shells, so no path by way of radicals, or of the solid's own electrons and holes, was searched.", "structures_and_vibrations": "B3LYP-D4 in PySCF, in a C-PCM continuum of water with SMD's radii (but at least 2 Å for metals), then converged the lowest candidates, followed each saddle downhill to both its ends by relaxations in short steps, and gave the vibrations, by differences of its forces. Its basis is def2-SVP on H to F, and def2-TZVP on heavier atoms without the main groups' f functions, with diffuse functions on N, chalcogens and halogens. Every structure, vibration and energy here is from DFT or beyond. ", "energies": "Final energies are single points by PySCF, in the def2-TZVPD basis with density fitting, in SMD's continuum of water at 25 °C, with SMD18's radii for Br and I and at least 2 Å for each metal. Elements past Kr have def2's scalar-relativistic core potentials, and there is no other relativity, no spin–orbit coupling and no counterpoise correction. The second continuum is C-PCM, with 1.2 times the van der Waals radii (1.32 Å for H, and at least 2.4 Å for metals) and no surface tensions. The values in a vacuum are on the same structures. There most ions with two or more negative charges don't bind their last electrons, which only the basis holds in. CCSD(T) is a composite estimate of its basis limit in a vacuum, with ωB97M-V's solvation energy added: Hartree–Fock in quadruple zeta, MP2's correlation extrapolated from triple and quadruple zeta (both by PySCF), and Psi4's DLPNO-CCSD(T) less its local MP2 in triple zeta, with its normal cut-offs, but for a tight one on pairs and looser ones on triples. The bases are jun-cc-pV(n+d)Z for H, B to F and Al to Cl, cc-pwCVnZ for the d block, and aug-cc-pwCVnZ less its highest diffuse shell for the heavier p block, with core potentials from Cu on. The d block's outer cores and the heavier p block's d shells are correlated, and other cores are frozen. On 14 small reactions of ours, the local approximation was 0.014 eV (0.6% of their mean size) from canonical CCSD(T) on average, and at most 0.04 eV (3%), and bound every complex a little too weakly.", "charges_and_bond_orders": "Charges, Wiberg's bond orders (both in intrinsic atomic orbitals) and frontier levels are ωB97M-V's in SMD. Atoms are numbered by their lines in that point's own structure, and angles are in degrees.", "free_energies": "A free energy adds to each method's energy the zero-point and thermal terms of a rigid rotor and harmonic oscillator, with Grimme's free-rotor entropy for soft modes, at 1 mol/L. Each state is the lowest arrangement that was found for it, with no symmetry number or entropy of conformers, so values are for one bond. Changes of conformer and of hydrogen bonds, the moves of protons away from an intermediate's centre or within the reactants' and products' complexes, and a metal's uptake of water are all taken to be fast.", "barriers_and_rates": "The barrier is the largest rise in free energy along the path, from the separate reactants, their complex, or any intermediate that is reached before that rise's top. B3LYP-D4, with estimated thermal terms, judges which minima off the path are so reached. But where such a minimum seemed deep enough to raise the barrier, and its way in lay within about 30 kJ/mol of that top, ωB97M-V at 25 °C settles it for all methods. Every method's barrier is along the path that is lowest by ωB97M-V, which needn't be its own lowest. Rates are Eyring's, with no tunnelling or recrossing. The continuum is that of pure water at 25 °C at every temperature, which is a rough stand-in for a hot or concentrated bath, and its own entropy is counted in the energy. Bringing molecules together costs a gas's entropy here, so a barrier from the separate reactants probably grows too fast with temperature, by roughly 15 kJ/mol in 100 K, and these rates give no reliable activation energy."}, "known_errors": "These calculations missed their check against measurements, in every method. On 31 measured rates of molecules in water, ωB97M-V's barriers are 13 kJ/mol (17%) off on average, which is over a hundredfold in rate. It orders 49 of 53 clearly different pairs of molecules' rates rightly, but its differences are about as far off as the measured ones are large. Against 19 etch rates of Si, Ge and their compounds, each taken as one site's barrier, it's 27 kJ/mol (30%) off, and orders only 16 of 21 clear pairs rightly, so it doesn't predict selectivities. Its 22 activation energies are 30 kJ/mol (51%) too low on average. No molecule tested an oxidation, fluoride's attack on Si, or any bond of Si or Ge but Si–O, and nothing tested HfO₂, ZrO₂, a low-k film or any III–V compound but AlN. In our own tests, three new searches in place of the one, with an earlier and less thorough way of following them up, moved 102 barriers by 4 kJ/mol (6%) on average, 13 of them by over 10, and by at most 26. Converging and vibrating the structures again in a triple-zeta basis on every atom moved 21 smaller cases' barriers by 1.2 kJ/mol (1.4%) on average, and by at most 4. The forces leave out the grid's response. Adding it, on a finer grid, moved 34 structures' free energies by 0.3 kJ/mol on average (0.4% of a typical barrier), and by at most 3.", "separate_reactants": {"about": "The zero of every level is the cluster alone at 1 mol/L, and the etchant together with its waters at 1 mol/L, each in the continuum. The etchant's waters are arranged as in a further search, for forms with fewer hydrogen bonds, whose softer vibrations lower the free energy. ", "cluster": {"centre": "Si2", "centre's_charge": 1.86, "centre's_neighbours": [{"atoms": "Si2–C1", "group": "CH₃, which leaves", "length_ang": 1.839, "bond_order": 0.8, "charge": -0.94}, {"atoms": "Si2–O3", "group": "OH", "length_ang": 1.648, "bond_order": 0.75, "charge": -0.91, "hydrogen_bonds_accepted": 0, "angle_from_the_leaving_atom": 107}, {"atoms": "Si2–O4", "group": "OH", "length_ang": 1.653, "bond_order": 0.74, "charge": -0.92, "hydrogen_bonds_accepted": 0, "angle_from_the_leaving_atom": 114}, {"atoms": "Si2–O5", "group": "O(Si)", "length_ang": 1.635, "bond_order": 0.72, "charge": -1.02, "hydrogen_bonds_accepted": 0, "angle_from_the_leaving_atom": 112}], "highest_filled_eV": -10.98, "lowest_empty_eV": 0.73}, "etchant_with_its_waters": {"molecules": "HF₂⁻ + 3 H₂O", "highest_filled_eV": -11.33, "imaginary_modes_counted_as_real_per_cm": ["52i"]}}, "mechanism": "associative: the centre takes a new group, and the bond breaks afterwards", "lowest_path_found": [{"point": "the reactants' complex", "molecules": "Si₂CH₈O₃ + HF₂⁻ + 3 H₂O", "free_energy_at_25_C_kJ_per_mol": {"ωB97M-V": 23.7, "PBE0-D3(BJ)": 17.8, "r²SCAN-D4": 12.0, "LC-ωPBE-D3(BJ)": 27.9, "ωB97M-V in C-PCM": 20.7}, "energy_without_thermal_terms_by_ωB97M-V_kJ_per_mol": -53.9, "centre": "Si2", "centre's_charge": 1.83, "centre's_neighbours": [{"atoms": "Si2–C6", "group": "CH₃, which leaves", "length_ang": 1.842, "bond_order": 0.81, "charge": -0.94}, {"atoms": "Si2–O1", "group": "OH", "length_ang": 1.653, "bond_order": 0.73, "charge": -0.91, "hydrogen_bonds_accepted": 1, "angle_from_the_leaving_atom": 114}, {"atoms": "Si2–O3", "group": "OH", "length_ang": 1.644, "bond_order": 0.76, "charge": -0.91, "hydrogen_bonds_accepted": 1, "angle_from_the_leaving_atom": 108}, {"atoms": "Si2–O4", "group": "O(Si)", "length_ang": 1.639, "bond_order": 0.72, "charge": -1.02, "hydrogen_bonds_accepted": 0, "angle_from_the_leaving_atom": 110}]}, {"point": "saddle 1", "what": "Between the two ends of its descents, Si2–F7 forms and H20 moves from F8 to O4.", "unstable_mode_per_cm": "162i", "that_mode_mostly_changes": ["Si2–F7"], "free_energy_at_25_C_kJ_per_mol": {"ωB97M-V": 102.6, "PBE0-D3(BJ)": 108.0, "r²SCAN-D4": 102.0, "LC-ωPBE-D3(BJ)": 110.6, "ωB97M-V in C-PCM": 102.2}, "energy_without_thermal_terms_by_ωB97M-V_kJ_per_mol": 26.8, "centre": "Si2", "centre's_charge": 1.82, "centre's_neighbours": [{"atoms": "Si2–C6", "group": "CH₃, which leaves", "length_ang": 1.844, "bond_order": 0.8, "charge": -0.94}, {"atoms": "Si2–O1", "group": "OH", "length_ang": 1.665, "bond_order": 0.7, "charge": -0.87, "hydrogen_bonds_accepted": 2, "angle_from_the_leaving_atom": 115}, {"atoms": "Si2–O3", "group": "OH", "length_ang": 1.65, "bond_order": 0.76, "charge": -0.91, "hydrogen_bonds_accepted": 0, "angle_from_the_leaving_atom": 118}, {"atoms": "Si2–O4", "group": "O(Si)", "length_ang": 1.704, "bond_order": 0.6, "charge": -0.97, "hydrogen_bonds_accepted": 1, "angle_from_the_leaving_atom": 104}, {"atoms": "Si2–F7", "group": "F", "length_ang": 2.432, "bond_order": 0.14, "charge": -0.81, "hydrogen_bonds_accepted": 0, "angle_from_the_leaving_atom": 89}], "other_changing_bonds": [{"atoms": "O4–H20", "length_ang": 1.485, "bond_order": 0.2}, {"atoms": "F8–H20", "length_ang": 0.991, "bond_order": 0.6}]}, {"point": "intermediate 1", "what": "an adduct", "molecules": "Si₂CH₉O₃F + F⁻ + 3 H₂O", "free_energy_at_25_C_kJ_per_mol": {"ωB97M-V": 56.0, "PBE0-D3(BJ)": 60.9, "r²SCAN-D4": 50.3, "LC-ωPBE-D3(BJ)": 62.9, "ωB97M-V in C-PCM": 55.6}, "energy_without_thermal_terms_by_ωB97M-V_kJ_per_mol": -25.9, "centre": "Si2", "centre's_charge": 1.83, "centre's_neighbours": [{"atoms": "Si2–C6", "group": "CH₃, which leaves", "length_ang": 1.863, "bond_order": 0.78, "charge": -0.93}, {"atoms": "Si2–O1", "group": "OH", "length_ang": 1.674, "bond_order": 0.71, "charge": -0.89, "hydrogen_bonds_accepted": 0, "angle_from_the_leaving_atom": 121}, {"atoms": "Si2–O3", "group": "OH", "length_ang": 1.693, "bond_order": 0.67, "charge": -0.85, "hydrogen_bonds_accepted": 2, "angle_from_the_leaving_atom": 119}, {"atoms": "Si2–O4", "group": "OH(Si)", "length_ang": 1.924, "bond_order": 0.37, "charge": -0.89, "hydrogen_bonds_accepted": 0, "angle_from_the_leaving_atom": 90}, {"atoms": "Si2–F7", "group": "F", "length_ang": 1.724, "bond_order": 0.5, "charge": -0.65, "hydrogen_bonds_accepted": 0, "angle_from_the_leaving_atom": 96}]}, {"point": "saddle 2", "what": "Between the two ends of its descents, Si2–C6 breaks and H20 moves from O4 to C6.", "unstable_mode_per_cm": "1033i", "that_mode_mostly_changes": ["C6–H20", "O4–H20"], "free_energy_at_25_C_kJ_per_mol": {"ωB97M-V": 163.5, "PBE0-D3(BJ)": 164.8, "r²SCAN-D4": 146.7, "LC-ωPBE-D3(BJ)": 169.4, "ωB97M-V in C-PCM": 167.4}, "energy_without_thermal_terms_by_ωB97M-V_kJ_per_mol": 96.5, "centre": "Si2", "centre's_charge": 1.88, "centre's_neighbours": [{"atoms": "Si2–C6", "group": "CH₄, which leaves", "length_ang": 2.071, "bond_order": 0.42, "charge": -0.88}, {"atoms": "Si2–O1", "group": "OH", "length_ang": 1.681, "bond_order": 0.7, "charge": -0.87, "hydrogen_bonds_accepted": 1, "angle_from_the_leaving_atom": 130}, {"atoms": "Si2–O3", "group": "OH", "length_ang": 1.676, "bond_order": 0.71, "charge": -0.91, "hydrogen_bonds_accepted": 0, "angle_from_the_leaving_atom": 114}, {"atoms": "Si2–O4", "group": "O(Si)", "length_ang": 1.696, "bond_order": 0.59, "charge": -1.04, "hydrogen_bonds_accepted": 0, "angle_from_the_leaving_atom": 87}, {"atoms": "Si2–F7", "group": "F", "length_ang": 1.717, "bond_order": 0.5, "charge": -0.65, "hydrogen_bonds_accepted": 0, "angle_from_the_leaving_atom": 84}], "other_changing_bonds": [{"atoms": "O4–H20", "length_ang": 2.561, "bond_order": 0}, {"atoms": "C6–H20", "length_ang": 1.325, "bond_order": 0.46}], "other_imaginary_modes_counted_as_real_per_cm": ["34i", "18i"]}, {"point": "the products' complex", "molecules": "Si₂H₅O₃F + CH₄ + F⁻ + 3 H₂O", "free_energy_at_25_C_kJ_per_mol": {"ωB97M-V": -76.8, "PBE0-D3(BJ)": -74.0, "r²SCAN-D4": -90.5, "LC-ωPBE-D3(BJ)": -67.7, "ωB97M-V in C-PCM": -84.4}, "energy_without_thermal_terms_by_ωB97M-V_kJ_per_mol": -146.3, "centre": "Si2", "centre's_charge": 1.98, "centre's_neighbours": [{"atoms": "Si2–C6", "group": "CH₄, which leaves", "length_ang": 3.777, "bond_order": 0, "charge": -0.67}, {"atoms": "Si2–O1", "group": "OH", "length_ang": 1.616, "bond_order": 0.79, "charge": -0.95, "hydrogen_bonds_accepted": 0}, {"atoms": "Si2–O3", "group": "OH", "length_ang": 1.608, "bond_order": 0.82, "charge": -0.96, "hydrogen_bonds_accepted": 0}, {"atoms": "Si2–O4", "group": "O(Si)", "length_ang": 1.615, "bond_order": 0.73, "charge": -1.02, "hydrogen_bonds_accepted": 0}, {"atoms": "Si2–F7", "group": "F", "length_ang": 1.623, "bond_order": 0.6, "charge": -0.59, "hydrogen_bonds_accepted": 0}], "imaginary_modes_counted_as_real_per_cm": ["5i"]}], "barrier": {"at_25_C_kJ_per_mol": {"ωB97M-V": 163.5, "PBE0-D3(BJ)": 164.8, "r²SCAN-D4": 146.7, "LC-ωPBE-D3(BJ)": 169.4, "ωB97M-V in C-PCM": 167.4}, "range_over_the_methods_kJ_per_mol": 22.7, "that_range_as_percent_of_ωB97M-V's_barrier": 14, "by_ωB97M-V_it_runs": "from the separate reactants to saddle 2", "its_parts_by_ωB97M-V_kJ_per_mol": {"energy_in_a_vacuum": 58.4, "the_continuum": 38.1, "zero_point_energy": 6.1, "thermal_enthalpy": -4.6, "minus_T_times_entropy": 65.5}, "the_same_rise_by_the_structures'_B3LYP-D4_kJ_per_mol": 187.6}, "rates": [{"celsius": 25, "barrier_by_ωB97M-V_kJ_per_mol": 163.5, "log10_of_the_rate_per_second_with_1_mol_per_L_of_etchant": {"ωB97M-V": -15.8, "PBE0-D3(BJ)": -16.1, "r²SCAN-D4": -12.9, "LC-ωPBE-D3(BJ)": -16.9, "ωB97M-V in C-PCM": -16.5}, "log10_of_the_dilute_rate_constant_from_the_separate_reactants_by_ωB97M-V_L_per_mol_s": -15.8}, {"celsius": 80, "barrier_by_ωB97M-V_kJ_per_mol": 175.1, "log10_of_the_rate_per_second_with_1_mol_per_L_of_etchant": {"ωB97M-V": -13.0, "PBE0-D3(BJ)": -13.2, "r²SCAN-D4": -10.6, "LC-ωPBE-D3(BJ)": -13.9, "ωB97M-V in C-PCM": -13.6}}], "another_path": {"mechanism": "associative: the centre takes a new group, and the bond breaks afterwards", "points": ["the reactants' complex", {"point": "saddle 3", "what": "Between the two ends of its descents, Si2–F7 forms.", "unstable_mode_per_cm": "141i", "that_mode_mostly_changes": ["Si2–F7"], "free_energy_at_25_C_kJ_per_mol": {"ωB97M-V": 67.4, "PBE0-D3(BJ)": 72.6, "r²SCAN-D4": 61.5, "LC-ωPBE-D3(BJ)": 76.9, "ωB97M-V in C-PCM": 64.1}, "energy_without_thermal_terms_by_ωB97M-V_kJ_per_mol": -8.1, "centre": "Si2", "centre's_charge": 1.81, "centre's_neighbours": [{"atoms": "Si2–C6", "group": "CH₃, which leaves", "length_ang": 1.859, "bond_order": 0.78, "charge": -0.93}, {"atoms": "Si2–O1", "group": "OH", "length_ang": 1.676, "bond_order": 0.68, "charge": -0.84, "hydrogen_bonds_accepted": 1, "angle_from_the_leaving_atom": 117}, {"atoms": "Si2–O3", "group": "OH", "length_ang": 1.663, "bond_order": 0.74, "charge": -0.92, "hydrogen_bonds_accepted": 0, "angle_from_the_leaving_atom": 120}, {"atoms": "Si2–O4", "group": "O(Si)", "length_ang": 1.689, "bond_order": 0.63, "charge": -1.03, "hydrogen_bonds_accepted": 0, "angle_from_the_leaving_atom": 101}, {"atoms": "Si2–F7", "group": "F", "length_ang": 2.206, "bond_order": 0.21, "charge": -0.66, "hydrogen_bonds_accepted": 2, "angle_from_the_leaving_atom": 86}]}, {"point": "intermediate 2", "what": "an adduct", "molecules": "Si₂CH₈O₃F⁻ + HF + 3 H₂O", "free_energy_at_25_C_kJ_per_mol": {"ωB97M-V": 55.2, "PBE0-D3(BJ)": 57.7, "r²SCAN-D4": 46.7, "LC-ωPBE-D3(BJ)": 63.4, "ωB97M-V in C-PCM": 48.8}, "energy_without_thermal_terms_by_ωB97M-V_kJ_per_mol": -24.9, "centre": "Si2", "centre's_charge": 1.82, "centre's_neighbours": [{"atoms": "Si2–C6", "group": "CH₃, which leaves", "length_ang": 1.874, "bond_order": 0.76, "charge": -0.93}, {"atoms": "Si2–O1", "group": "OH", "length_ang": 1.717, "bond_order": 0.62, "charge": -0.81, "hydrogen_bonds_accepted": 1, "angle_from_the_leaving_atom": 119}, {"atoms": "Si2–O3", "group": "OH", "length_ang": 1.691, "bond_order": 0.7, "charge": -0.91, "hydrogen_bonds_accepted": 0, "angle_from_the_leaving_atom": 122}, {"atoms": "Si2–O4", "group": "O(Si)", "length_ang": 1.789, "bond_order": 0.5, "charge": -1.02, "hydrogen_bonds_accepted": 1, "angle_from_the_leaving_atom": 93}, {"atoms": "Si2–F7", "group": "F", "length_ang": 1.756, "bond_order": 0.46, "charge": -0.68, "hydrogen_bonds_accepted": 0, "angle_from_the_leaving_atom": 93}]}, {"point": "saddle 4", "what": "Between the two ends of its descents, Si2–C6 breaks and H20 moves from F8 to C6.", "unstable_mode_per_cm": "1046i", "that_mode_mostly_changes": ["F8–H20", "C6–H20"], "free_energy_at_25_C_kJ_per_mol": {"ωB97M-V": 169.0, "PBE0-D3(BJ)": 171.2, "r²SCAN-D4": 150.0, "LC-ωPBE-D3(BJ)": 177.5, "ωB97M-V in C-PCM": 169.7}, "energy_without_thermal_terms_by_ωB97M-V_kJ_per_mol": 89.8, "centre": "Si2", "centre's_charge": 1.87, "centre's_neighbours": [{"atoms": "Si2–C6", "group": "CH₄, which leaves", "length_ang": 2.08, "bond_order": 0.42, "charge": -0.87}, {"atoms": "Si2–O1", "group": "OH", "length_ang": 1.673, "bond_order": 0.71, "charge": -0.9, "hydrogen_bonds_accepted": 0, "angle_from_the_leaving_atom": 115}, {"atoms": "Si2–O3", "group": "OH", "length_ang": 1.667, "bond_order": 0.72, "charge": -0.88, "hydrogen_bonds_accepted": 1, "angle_from_the_leaving_atom": 128}, {"atoms": "Si2–O4", "group": "O(Si)", "length_ang": 1.719, "bond_order": 0.57, "charge": -1.02, "hydrogen_bonds_accepted": 1, "angle_from_the_leaving_atom": 86}, {"atoms": "Si2–F7", "group": "F", "length_ang": 1.713, "bond_order": 0.5, "charge": -0.64, "hydrogen_bonds_accepted": 0, "angle_from_the_leaving_atom": 84}], "other_changing_bonds": [{"atoms": "C6–H20", "length_ang": 1.32, "bond_order": 0.47}, {"atoms": "F8–H20", "length_ang": 1.254, "bond_order": 0.31}], "other_imaginary_modes_counted_as_real_per_cm": ["24i"]}, "the products' complex"], "barrier_at_25_C_kJ_per_mol": {"ωB97M-V": 169.0, "PBE0-D3(BJ)": 171.2, "r²SCAN-D4": 150.0, "LC-ωPBE-D3(BJ)": 177.5, "ωB97M-V in C-PCM": 169.7}}, "net_reaction": {"about": "That bond's reaction with the neutral reagent, between separate molecules in the continuum with no explicit water, each at 1 mol/L but for water, which is pure. Against eight measured equilibria, ωB97M-V's net reactions are 28 kJ/mol (109%) too favourable for the four in which HF replaces a borate's OH, and 6 (47%) off on average for the rest. Against the NBS tables (Wagman et al., J. Phys. Chem. Ref. Data 11, Suppl. 2, 1982), ωB97M-V in SMD hydrates a lone HF 14 kJ/mol (43%) too weakly, and a water 4 kJ/mol (16%) too strongly, which by itself makes the side with HF too high.", "smiles": "C[Si](O)(O)O[SiH3] + F >> C + O[Si](O)(F)O[SiH3]", "free_energy_at_25_C_kJ_per_mol": {"ωB97M-V": -132.0, "PBE0-D3(BJ)": -125.2, "r²SCAN-D4": -138.4, "LC-ωPBE-D3(BJ)": -126.3, "CCSD(T)": -134.4, "ωB97M-V in C-PCM": -138.0}, "energy_without_thermal_terms_by_ωB97M-V_kJ_per_mol": -128.7}, "other_saddles_or_held_points": {"about": "These are the structures' own B3LYP-D4 energies, with no thermal terms, above the reactants' complex. None is on the paths above.", "list": [{"between": ["the reactants' complex", "the products' complex"], "is_a_saddle": true, "energy_kJ_per_mol": 175.9, "changing_bonds_ang": ["Si–C 2.07", "C–H 1.33", "F–H 2.50"]}]}, "starts_in_the_search": 7605, "series": ["Si–CH₃, with OH or OSiH₃ on the centre, in which what changes is the number of OSiH₃ groups on the centre", "Si(OSiH₃)(OH)₂–CH₃ with each etchant"], "structures_ang": {"the separate cluster": ["C -0.397 -0.706 -1.971", "Si 0.187 -0.639 -0.228", "O 1.637 -1.423 -0.179", "O -0.876 -1.294 0.856", "O 0.368 0.902 0.288", "Si 0.000 2.008 1.450", "H -0.552 -1.749 -2.290", "H -1.351 -0.166 -2.078", "H 0.341 -0.245 -2.646", "H 2.095 -1.509 0.671", "H -1.137 -2.221 0.750", "H 0.542 1.575 2.761", "H 0.614 3.298 1.059", "H -1.471 2.168 1.558"], "the reactants' complex": ["O 0.056 -1.146 0.544", "Si -0.997 0.128 0.572", "O -0.598 1.220 -0.590", "O -0.793 0.793 2.057", "Si 0.023 0.804 3.483", "C -2.754 -0.364 0.328", "F 0.439 -2.402 -1.727", "F 1.168 -0.821 -3.210", "O 2.748 -0.399 0.719", "O 1.931 1.138 -1.468", "O -1.215 0.586 -3.302", "H 0.157 -1.656 -0.302", "H 0.360 1.274 -0.873", "H -0.102 -0.512 4.156", "H -0.565 1.859 4.340", "H 1.460 1.096 3.252", "H -3.083 -1.048 1.126", "H -2.881 -0.873 -0.641", "H -3.411 0.521 0.338", "H 0.803 -1.645 -2.461", "H 1.823 -0.728 0.776", "H 2.875 0.124 1.525", "H 2.355 0.652 -0.723", "H 1.757 0.447 -2.146", "H -1.172 0.876 -2.368", "H -0.384 0.077 -3.405"], "saddle 1": ["O 1.380 0.402 0.826", "Si 1.056 -1.070 0.119", "O 0.922 -2.349 1.152", "O -0.589 -0.848 -0.264", "Si -1.965 -1.516 0.416", "C 1.854 -1.354 -1.518", "F 3.237 -1.258 1.178", "F -1.097 0.919 -1.920", "O 1.149 2.611 -0.946", "O -0.691 1.761 2.200", "O -2.433 2.464 0.083", "H 2.276 0.291 1.217", "H 1.802 -2.460 1.566", "H -3.107 -0.831 -0.228", "H -1.986 -1.285 1.876", "H -2.013 -2.966 0.128", "H 2.942 -1.478 -1.433", "H 1.648 -0.500 -2.183", "H 1.428 -2.255 -1.988", "H -0.874 0.191 -1.285", "H 0.405 2.267 -1.466", "H 1.297 1.908 -0.280", "H -1.303 1.999 1.471", "H 0.043 1.287 1.758", "H -3.310 2.072 0.218", "H -2.074 1.998 -0.695"], "intermediate 1": ["O 1.019 -2.206 0.928", "Si 1.380 -0.946 -0.113", "O 1.437 0.629 0.505", "O -0.531 -0.721 -0.163", "Si -1.653 -1.576 0.738", "C 1.400 -1.189 -1.961", "F 3.075 -1.146 0.123", "F -1.478 0.917 -1.590", "O 0.622 2.607 -1.406", "O -0.397 1.728 2.239", "O -2.540 2.302 0.513", "H 1.789 -2.648 1.314", "H 2.331 0.891 0.772", "H -2.967 -0.995 0.370", "H -1.440 -1.394 2.190", "H -1.655 -3.011 0.383", "H 0.822 -2.090 -2.223", "H 2.419 -1.299 -2.358", "H 0.917 -0.339 -2.468", "H -0.954 0.047 -0.852", "H -0.195 2.099 -1.607", "H 1.034 2.046 -0.720", "H 0.252 1.294 1.635", "H -0.628 1.046 2.888", "H -1.824 2.118 1.162", "H -2.236 1.837 -0.297"], "saddle 2": ["O 1.353 -0.675 1.358", "Si 0.748 -1.402 -0.031", "O 0.521 -3.061 0.045", "O -0.859 -1.036 0.369", "Si -2.039 -1.616 1.331", "C 0.339 -0.592 -1.893", "F 2.334 -1.574 -0.667", "F 0.931 1.546 -0.685", "O 1.191 3.365 -2.652", "O -0.108 1.054 2.968", "O -1.134 2.477 0.749", "H 2.318 -0.620 1.398", "H 1.307 -3.582 -0.175", "H -1.513 -2.122 2.626", "H -2.770 -2.729 0.667", "H -3.008 -0.525 1.604", "H 0.124 -1.672 -2.005", "H 1.119 -0.389 -2.639", "H -0.617 -0.112 -2.142", "H 0.690 0.397 -1.083", "H 1.077 2.710 -1.926", "H 0.453 3.982 -2.543", "H -0.547 1.597 2.277", "H 0.423 0.415 2.442", "H -0.403 2.135 0.181", "H -1.929 2.028 0.426"], "the products' complex": ["O -0.007 -0.286 1.394", "Si 1.306 -0.455 0.468", "O 1.230 0.138 -1.025", "O 1.698 -2.020 0.393", "Si 1.369 -3.591 0.757", "C -1.674 -2.052 -1.213", "F 2.540 0.274 1.231", "F 0.626 2.504 -1.510", "O -1.217 2.050 1.498", "O 1.046 3.525 0.855", "O -1.940 2.197 -1.168", "H -0.485 0.598 1.447", "H 0.991 1.110 -1.218", "H 2.546 -4.168 1.447", "H 0.181 -3.675 1.637", "H 1.117 -4.333 -0.499", "H -1.692 -2.422 -0.178", "H -0.705 -2.294 -1.672", "H -2.481 -2.530 -1.787", "H -1.815 -0.962 -1.212", "H -1.625 2.112 0.602", "H -0.428 2.640 1.423", "H 0.955 3.168 -0.072", "H 1.843 3.105 1.210", "H -2.400 3.007 -1.432", "H -0.978 2.359 -1.377"], "saddle 3": ["O -0.802 -0.462 -0.359", "Si -0.401 0.476 0.970", "O -1.280 1.865 1.223", "O -1.244 -0.450 2.105", "Si -1.168 -1.880 2.883", "C 1.341 0.334 1.603", "F 0.448 1.801 -0.576", "F -2.384 -2.317 -0.411", "O 0.305 -0.496 -2.848", "O -1.002 2.138 -2.768", "O 2.462 0.924 -1.948", "H -0.370 -0.355 -1.244", "H -0.978 2.570 0.630", "H -2.540 -2.413 3.075", "H -0.540 -1.709 4.220", "H -0.368 -2.876 2.123", "H 1.638 -0.729 1.600", "H 1.371 0.675 2.651", "H 2.082 0.902 1.027", "H -1.736 -1.555 -0.373", "H 1.196 -0.109 -2.659", "H 0.466 -1.414 -3.112", "H -0.488 2.083 -1.924", "H -0.821 1.273 -3.173", "H 1.761 1.300 -1.345", "H 3.054 0.424 -1.367"], "intermediate 2": ["O -0.169 0.641 1.033", "Si -1.256 -0.642 0.686", "O -2.905 -0.302 0.533", "O -1.060 -0.323 -1.064", "Si -2.006 0.477 -2.129", "C -0.583 -2.384 0.528", "F -1.469 -0.770 2.424", "F 1.162 1.033 2.947", "O 1.432 -0.690 -2.073", "O 3.237 1.962 1.414", "O 1.502 1.786 -0.775", "H 0.324 1.056 0.277", "H -3.372 -0.311 1.381", "H -1.218 0.666 -3.376", "H -2.413 1.823 -1.644", "H -3.236 -0.279 -2.487", "H -0.522 -2.922 1.485", "H -1.218 -2.966 -0.161", "H 0.424 -2.359 0.080", "H 0.521 0.829 2.116", "H 1.881 -1.392 -1.579", "H 0.513 -0.667 -1.702", "H 3.954 1.309 1.419", "H 2.575 1.614 2.050", "H 1.685 0.963 -1.281", "H 2.216 1.850 -0.101"], "saddle 4": ["O 0.990 -2.481 0.470", "Si 0.794 -0.867 0.075", "O 0.810 0.233 1.328", "O -0.920 -0.993 0.081", "Si -1.976 -2.215 0.355", "C 0.624 -0.476 -1.961", "F 2.468 -0.662 -0.221", "F 0.632 1.926 -1.149", "O 2.437 2.453 0.755", "O -1.370 1.620 2.288", "O -2.028 1.547 -0.522", "H 1.910 -2.780 0.511", "H 1.563 0.859 1.334", "H -1.848 -2.771 1.726", "H -1.811 -3.320 -0.624", "H -3.342 -1.652 0.202", "H 0.717 -1.577 -1.880", "H 1.464 -0.200 -2.614", "H -0.351 -0.323 -2.440", "H 0.654 0.686 -1.336", "H 2.145 3.199 1.300", "H 1.780 2.400 0.020", "H -1.801 1.778 1.425", "H -0.584 1.088 2.022", "H -1.162 1.919 -0.792", "H -1.796 0.609 -0.353"]}, "run_times": ["search by a learned potential (OrbMol-v2) plus a model of solvation (26 atoms): 594 s on 32 vCPUs (AMD EPYC).", "convergence of saddles, with the descents to their ends, by B3LYP-D4 in C-PCM water, in PySCF, 5 runs (26 atoms): 552 to 1,993 s each on 8 vCPUs (AMD EPYC, Intel Xeon).", "relaxation of the lowest candidates by B3LYP-D4 in C-PCM water, in PySCF, 5 runs (26 atoms): 48 to 553 s each on 8 vCPUs (AMD EPYC).", "vibrations by B3LYP-D4 in C-PCM water, in PySCF, 8 runs (26 atoms): 599 to 1,110 s each on 16 vCPUs (AMD EPYC, Intel Xeon).", "search by a learned potential (OrbMol-v2) plus a model of solvation, 3 runs (11 to 14 atoms): 97 to 333 s each on 16 vCPUs (AMD EPYC, Intel Xeon).", "relaxation of the lowest candidates by B3LYP-D4 in C-PCM water, in PySCF, 5 runs (2 to 14 atoms): 12 to 236 s each on 4 vCPUs (AMD EPYC).", "vibrations by B3LYP-D4 in C-PCM water, in PySCF, 5 runs (2 to 14 atoms): 7 to 393 s each on 4 vCPUs (AMD EPYC).", "search by a learned potential (OrbMol-v2) plus a model of solvation, 2 runs (2 to 5 atoms): 11 to 12 s each on 4 vCPUs (AMD EPYC).", "def2-TZVPD single points in PySCF, in four functionals in SMD water, and in ωB97M-V also in C-PCM and a vacuum, 13 runs (2 to 26 atoms): 11 to 995 s each on 4 vCPUs (AMD EPYC, Intel Xeon)."]}